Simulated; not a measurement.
{"formula": "NaNpPu2O8", "space_group": "Cmmm", "property": "a calculation that gave no result", "of": {"calculation": "relaxation and ground state"}, "method": {"name": "r²SCAN", "program": "dft"}, "structure": {"left_out_as_possibly_compressed": true, "relaxed_in": null, "starting_structure": "a calculated one from the Alexandria database"}, "notes_on_the_results": {"notes": ["The electrons settled in another state when the bands were calculated."]}, "run_times": {"relaxation_and_ground_state": ["The learned potential PET-OMat, first guess at the structure, which DFT may not use (12 atoms): 9 s on 4 vCPUs (AMD EPYC).", "r²SCAN single point, 6 runs (12 atoms, spin-polarised): from 84 s (192 k-points, light settings) to 3.4 min (150 k-points, light settings) on 4 vCPUs (Intel Xeon), summing to 12 min.", "r²SCAN single point, 25 runs (spin-polarised): from 27 s (24 atoms, 96 k-points, light settings) to 25 min (48 atoms, 48 k-points, light settings) on 16 vCPUs (Intel Xeon), summing to 81 min.", "r²SCAN relaxation, 6 runs (spin-polarised): from 2.4 min (12 atoms, 216 k-points, 7 steps) to 6.9 min (24 atoms, 120 k-points, 8 steps) on 16 vCPUs (Intel Xeon), summing to 25 min.", "r²SCAN single point, with its SCF unconverged (48 atoms, 48 k-points, spin-polarised, light settings): 23 min on 16 vCPUs (Intel Xeon).", "r²SCAN single point with band energies, 5 runs (24 atoms, 54 k-points, bands at 68 k-points, spin-polarised): 2.0 to 4.4 min each on 16 vCPUs (Intel Xeon), summing to 13 min.", "Together these used 39 vCPU-hours."]}}